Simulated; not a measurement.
{"conductor": "Ru (hcp)", "boundary": "(22-43)[1-100] symmetric tilt boundary", "disorientation_deg": 51, "series": ["The resistance of grain boundaries in Ru (hcp): symmetric tilt about [1-100]", "The resistance of grain boundaries in Ru (hcp): twins by 180° about the boundary's normal", "The resistance of the (22-43)[1-100] symmetric tilt boundary in hcp conductors"], "method": "Landauer transmission at zero bias between two semi-infinite perfect crystals, from plane-wave PAW DFT in our DFT code, in r²SCAN, PBEsol and LAK (the meta-GGA of Lebeda, Aschebrock and Kümmel), all on one structure. The junction's potential comes from a slab of 159 atoms, with about 15 Å or more of each crystal, k-points that span 38 Å or more, a Gaussian smearing of 0.1 eV and no search for lower electronic states. Each crystal's potential comes from a bulk run of its own. The plane waves fade out smoothly around 450 eV in r²SCAN, 360 eV in PBEsol and 570 eV in LAK. The conductance per area, G, is averaged over the electrons' energies at 300 K, with the atoms at rest, and is summed over 445 inequivalent k-points in r²SCAN, which the program refined. With G₁ and G₂ the perfect crystals' ballistic conductances, the specific resistance is 1/G − (1/G₁ + 1/G₂)/2, a formula that takes the arriving electrons' directions to be randomised. 1 fΩ m² is 10⁻¹⁵ Ω m². In r²SCAN, PBEsol and LAK we left out the program's second self-consistent run, at 300 K and on refined k-points.", "structure_found_by": "The clean boundary is flat, ordered and at 0 K. 736 trials on interatomic potentials, ranked by the learned potential PET-MAD, proposed its forms. r²SCAN relaxed the best in a periodic bicrystal, whose boundaries are about 13 Å apart, and this is the lowest that ended soundly, or the simplest that ties with it. It was then set between two perfect crystals at r²SCAN's lattice, which were held at the offset of that bicrystal's grains, and r²SCAN relaxed the 19 Å between them again, in a slab with about 7 Å or more of each.", "tests": "On 15 ordered grain boundaries in 11 conductors, 25 Å of each crystal in the slab changed the resistance by at most 0.5%. Relaxing a region about 10 Å thicker around each of those boundaries changed its resistance by at most 2%. As a second code, SIESTA with TBtrans repeated 200 of our smaller ordered boundaries in PBEsol, on the same structures and by the same formula. Of those, 95 had a guest, and 183 were drawn at random. It gave no result on 2 more. Our DFT code's whole resistance differed from SIESTA's by a median 1.3%, and by at most 20%.", "lab_check": "This method missed its lab check. As a share of what measured polycrystals show for each boundary crossed, which is itself uncertain by up to twofold, the median resistance of clean coincidence boundaries was about 90% in Al, 20% in Cu and 20% in Ni. Against less certain measurements it was about 50% in Au and 80% in Mo. Aluminium's coherent twin resisted 9 times as much as in its one measurement, in each of two programs. Earlier studies by this method missed too, as real boundaries in bulk metals resisted more than the calculated ones.", "results": {"r²SCAN": {"specific_resistance_fOhm_m2": 0.58, "conductance_per_fOhm_m2": 0.8387, "perfect_crystal's_ballistic_conductance_per_fOhm_m2": 1.63, "percent_of_channels_reflected": 48.7, "program's_estimate_of_the_k_sum's_error_in_the_conductance_percent": 0.8}, "PBEsol": {"specific_resistance_fOhm_m2": 0.584, "conductance_per_fOhm_m2": 0.8338, "perfect_crystal's_ballistic_conductance_per_fOhm_m2": 1.63, "percent_of_channels_reflected": 48.7, "program's_estimate_of_the_k_sum's_error_in_the_conductance_percent": 0.7}, "LAK": {"specific_resistance_fOhm_m2": 0.584, "conductance_per_fOhm_m2": 0.8363, "perfect_crystal's_ballistic_conductance_per_fOhm_m2": 1.64, "percent_of_channels_reflected": 48.9, "program's_estimate_of_the_k_sum's_error_in_the_conductance_percent": 0.8}}, "range_across_methods_as_percent_of_their_mean": 0.7, "resistivity_that_one_such_boundary_across_a_line_every_10_nm_would_add_uOhm_cm": {"r²SCAN": 5.8, "PBEsol": 5.84, "LAK": 5.84}, "copper_calculated_likewise": {"boundary": "Σ5 (210)[001] symmetric tilt boundary", "specific_resistance_fOhm_m2": {"r²SCAN": 0.142, "PBEsol": 0.14, "LAK": 0.146}, "this_boundary's_over_that": {"r²SCAN": 4.1, "PBEsol": 4.2, "LAK": 4.0}}, "the_boundary": {"about": "In r²SCAN, for the clean boundary in the periodic bicrystal. A bond joins atoms within 3.24 Å. An atom is disturbed if its neighbours lie, as a root mean square, over a tenth of the shortest bond from their places in either grain.", "lattice_constants_A": [2.704, 2.704, 4.262], "energy_J_m2": 2.12, "excess_volume_A3_per_A2": 0.3, "repeat's_area_A2": 44.2, "the_boundary's_plane_is": "no mirror or glide plane", "disturbed_atoms_per_nm2": 31.7, "net_bonds_missing_per_nm2": 15.8, "shortest_distances_A": {"bicrystal": {"Ru–Ru": 2.35}, "bulk": {"Ru–Ru": 2.64}}}, "its_electrons": {"method": "r²SCAN", "percent_reflected_at_0.15_eV_below_the_Fermi_level_at_it_and_0.15_eV_above": [49, 48, 48], "least_and_most_Bader_charge_e": {"between_the_crystals": {"Ru": [-0.04, 0.02]}, "in_the_lower_crystal": {"Ru": 0.0}}}, "structure": {"repeat_in_the_plane_A": [[4.6836, 0.0, 0.0], [-2.3418, 9.4405, 0.0]], "lower_crystal": {"fills_the_heights_below_A": 3.057, "vectors_A": [[4.6836, 0.0, 0.0], [2.3418, 9.4405, 0.0], [-2.3418, -4.4298, 0.6104]], "atoms_A": [["Ru", 1.542, 6.017, 6.262], ["Ru", 3.103, 4.093, 7.178]]}, "atoms_between_A": [["Ru", -0.799, 9.286, 3.208], ["Ru", 0.761, 2.352, 3.523], ["Ru", 1.541, 4.861, 3.823], ["Ru", 0.759, 7.364, 4.118], ["Ru", 3.885, 0.428, 4.429], ["Ru", 3.1, 2.938, 4.748], ["Ru", -0.8, 5.447, 5.049], ["Ru", -1.581, 7.942, 5.344], ["Ru", 1.539, 1.01, 5.65], ["Ru", 0.76, 3.527, 5.963], ["Ru", 1.544, 6.023, 6.263], ["Ru", 0.758, 8.507, 6.55], ["Ru", 3.884, 1.592, 6.866], ["Ru", 3.098, 4.117, 7.19], ["Ru", -0.802, 6.599, 7.511], ["Ru", -1.587, 9.09, 7.766], ["Ru", 1.535, 2.195, 8.08], ["Ru", 0.76, 4.705, 8.417], ["Ru", 1.549, 7.15, 8.745], ["Ru", 3.085, 0.199, 8.935], ["Ru", 3.88, 2.811, 9.278], ["Ru", 3.103, 5.264, 9.737], ["Ru", -0.764, 7.705, 10.007], ["Ru", 0.728, 0.787, 10.121], ["Ru", 1.511, 3.379, 10.508], ["Ru", 0.75, 5.814, 11.052], ["Ru", 1.575, 8.338, 11.108], ["Ru", 3.047, 1.415, 11.183], ["Ru", -0.91, 3.9, 11.953], ["Ru", -1.575, 6.437, 12.357], ["Ru", -0.76, 8.961, 12.373], ["Ru", 0.711, 1.956, 12.419], ["Ru", 3.143, 1.377, 13.535], ["Ru", 1.583, 8.28, 13.613], ["Ru", 0.76, 5.707, 13.653], ["Ru", 1.604, 3.303, 14.277], ["Ru", 0.763, 0.688, 14.628], ["Ru", -0.736, 7.62, 14.695], ["Ru", 3.171, 5.188, 14.961], ["Ru", 3.946, 2.714, 15.492], ["Ru", 3.121, 0.106, 15.792], ["Ru", 1.584, 7.053, 15.965], ["Ru", 0.793, 4.616, 16.334], ["Ru", 1.589, 2.098, 16.669], ["Ru", -1.545, 8.995, 16.97], ["Ru", -0.77, 6.5, 17.198], ["Ru", 3.135, 4.034, 17.552], ["Ru", 3.93, 1.515, 17.861], ["Ru", 0.794, 8.41, 18.17], ["Ru", 1.579, 5.93, 18.466], ["Ru", 0.802, 3.443, 18.778], ["Ru", 1.579, 0.915, 19.087], ["Ru", -1.54, 7.848, 19.384], ["Ru", -0.761, 5.362, 19.684], ["Ru", 3.141, 2.848, 19.984], ["Ru", 3.927, 0.336, 20.3], ["Ru", 0.798, 7.277, 20.612], ["Ru", 1.581, 4.773, 20.911], ["Ru", 0.803, 2.261, 21.213], ["Ru", -0.761, 9.198, 21.52], ["Ru", -1.542, 6.692, 21.829]], "upper_crystal": {"fills_the_heights_above_A": 21.98, "vectors_A": [[-4.6836, 0.0, 0.0], [-2.3418, -9.4405, 0.0], [2.3418, 4.4298, 0.6104]], "atoms_A": [["Ru", 0.8, 3.423, 18.775], ["Ru", -0.761, 5.348, 19.69]]}}, "run_times": ["r²SCAN relaxation between two leads, in our DFT code (107 atoms): 15 s on one H200.", "r²SCAN transmission in our DFT code (159 atoms): 3,235 s on 32 vCPUs (Intel Xeon).", "PBEsol transmission in our DFT code (159 atoms): 5,623 s on 32 vCPUs (Intel Xeon).", "LAK transmission in our DFT code (159 atoms): 6,467 s on 32 vCPUs (Intel Xeon)."]}